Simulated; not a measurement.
{"molecule": "TaCl3(NH2)", "what": "How amidotrichlorotantalum ionises, takes up an electron and breaks into ions, in the gas", "formula": "H2Cl3NTa", "ligands": {"NH2": "amido"}, "about": "Each species is calculated as one molecule in vacuum, in its lowest form found. Molecules are chosen to fill series, and some have never been made.", "series": ["The ions of MCl3(NH2), in the gas", "The ions of TaCl3X, in the gas", "The ions of TaClₙ(NH2), in the gas", "The ions of TaCl₄₋ₙ(NH2)ₙ, in the gas", "Ions by the loss of Cl from MCl3(NH2), in the gas", "Ions by the loss of Cl from TaCl3X, in the gas", "Ions by the loss of Cl from TaClₙ(NH2), in the gas", "Ions by the loss of NH2 from MCl3(NH2), in the gas", "Ions by the loss of X from TaCl3X, in the gas", "Ions by the loss of NH2 from TaClₙ(NH2), in the gas"], "method": {"program": "PySCF 2.15.1, with density fitting. Our own code converges most of its orbitals, by direct minimisation, moves the atoms, and does some of its sums in a faster order.", "structures": "Relaxed in ωB97X-D3(BJ) and def2-TZVP (def2-SVP on C and H past 12 atoms), with core potentials beyond Kr, and with diffuse s and p functions for an anion. Differences of its forces gave the harmonic vibrations. Hirshfeld's charges and spins rest on spherical, spin-restricted Hartree–Fock atoms in their ground configurations, with fractional fillings.", "search": "A neutral's shapes, conformers and spins were searched with the learned potential OrbMol-v2, and then with DFT. Each ion was relaxed in its likely spins, first in def2-SVP, from the neutral's structure, from forms that the potential proposed and, with up to 8 atoms, from stretched and bent ones. It's the lowest form that any start reached, even if its bonds changed. Other isomers weren't searched for, and may lie lower.", "energies": "Differences of single points on those structures, with all electrons and scalar relativity (X2C), in x2c-TZVPPall with diffuse s, p and d functions (on H, x2c-TZVPall with a diffuse s). Each electronic state is the lowest found in ωB97X-D3(BJ), and the other methods start from it. Open shells are unrestricted, and so is a singlet where that was found to lower it. The main method is ωB97M-V, whose VV10 term is added after convergence, and B2GP-PLYP is a double hybrid. Each species has the spin that is lowest in ωB97M-V, unless all three other functionals put another lower. PBE0, and r²SCAN more so, tend to spread a hole or an extra electron too widely, which makes such ions too stable. An anion counts only if it holds its electron, in ωB97M-V and at its own structure, since the energy of one that doesn't depends on the basis.", "CCSD(T)": "On BHandHLYP's determinant of the same state, in x2c-QZVPPall with diffuse s to f functions (on H, x2c-TZVPPall with diffuse s and p). The empty orbitals are cut to the natural ones with fillings over about 10⁻⁴, and MP2 adds the rest. The valence is correlated, with the outer core of groups 1 to 12 and the filled d shell of groups 13 and 14. It isn't extrapolated to a complete basis.", "shared_terms": "Every method's value includes the same spin–orbit shift, from two-component X2C with Boettger's screening, in a split-valence basis, with 30% exact and 70% non-collinear Slater exchange, whose spin part is scaled where a transition metal's spin would otherwise change. In tests that scaling itself lowered a state by up to 0.14 eV (2% of an ionisation energy), and which states had it isn't recorded. The shift can also miss much of a degenerate level's lowering, which matters most in small radicals of heavy metals. Adiabatic values and thresholds are for 0 K, with the same unscaled zero-point energies. Vertical ones have none. An affinity is positive where the anion lies below the neutral.", "neutrals_whose_search_was_refined_in_PBE0-D3(BJ)_in_dft": ["TaCl3(NH2)", "TaCl3", "NH2"]}, "checks_against_measurements": ["On 24 measured vertical ionisation energies of transition metals' compounds (d⁰ and d¹⁰ halides and oxides, metallocenes and two carbonyls), ωB97M-V is off by a mean of 0.22 eV (2.3%), which passes the limit of 5% that was set beforehand, as do its trends. It had no case like this one, so this counts as unchecked.", "On 23 measured adiabatic ionisation energies of transition metals' compounds (small oxides, carbonyls, Cp compounds and three monofluorides), ωB97M-V is off by a mean of 0.22 eV (2.9%), which passes the limit of 5% that was set beforehand, as do its trends. It had no case like this one, so this counts as unchecked.", "On 36 measured adiabatic electron affinities of transition metals' compounds (mostly oxides and carbonyls, with only two halides), ωB97M-V is off by a mean of 0.20 eV (9.8%), which passes the limit of 12% that was set beforehand, as do its trends. It had no case like this one, so this counts as unchecked.", "On 14 measured vertical detachment energies (two thirds of them of metal halides' closed-shell anions), ωB97M-V is off by a mean of 0.13 eV (2.7%), but that is too few to judge. It gave no value for 1 more. Its mean signed error is -2.0%, and its largest is 0.22 eV. Its differences between related molecules are 17% off, and 5 of the 5 that are clearly not zero have the right sign. The other methods' mean errors are PBE0-D3(BJ) 11.1% on 14, r²SCAN-D4 15.0% on 14, B2GP-PLYP-D3(BJ) 5.4% on 14, CCSD(T) 1.2% on 14.", "On 16 measured thresholds of dissociative ionisation (of halomethanes, three hydrides and three carbonyls), ωB97M-V is off by a mean of 0.25 eV (2.1%), which passes the limit of 3% that was set beforehand, as do its trends. It had no case like this one, so this counts as unchecked.", "Vertical affinities and the other thresholds have no check of their own."], "check_of_the_search": "120 of these molecules, of up to 25 atoms, were drawn at random and calculated again from other starts, with twice the search. Of 63 main-group ones, 59 kept their ionisation energies and adiabatic affinity within 0.05 eV (about 0.5% of an ionisation energy), and in 1 a value changed by over 0.2 eV or only one search found the ion. Of 57 with a transition metal, 54 kept their ionisation energies and adiabatic affinity within 0.05 eV (about 0.5% of an ionisation energy), and in none a value changed by over 0.2 eV or only one search found the ion.", "check_in_a_second_code": "Psi4 1.11 repeated ωB97M-V's single points for 56 small molecules drawn at random, from its own first guess and with no search for the electronic state. Of 99 adiabatic ionisation energies and affinities, 88 agree within 0.02 eV (about 0.2% of an ionisation energy, or 1% of an affinity), and 9 differ by over 0.1 eV. In 8 of those Psi4's total energies are the higher, as they would be if it stopped in a higher state. The median difference is 0.3 meV. ", "doubts": ["Some of these results are doubtful; see the notes after them."], "ionisation": {"vertical_ionisation_energy": {"eV": {"ωB97M-V": 7.23, "PBE0-D3(BJ)": 7.12, "r²SCAN-D4": 6.97, "B2GP-PLYP-D3(BJ)": 6.98, "CCSD(T)": 7.05}, "agreement": "They agree on its sign, and span 0.26 eV (4% of ωB97M-V's).", "of_which_eV": {"spin–orbit": 0.03}}, "adiabatic_ionisation_energy": {"eV": {"ωB97M-V": 6.8, "PBE0-D3(BJ)": 6.69, "r²SCAN-D4": 6.57, "B2GP-PLYP-D3(BJ)": 6.61, "CCSD(T)": 6.71}, "agreement": "They agree on its sign, and span 0.23 eV (3% of ωB97M-V's).", "of_which_eV": {"zero-point": 0.02, "spin–orbit": 0.01}}, "the_ion's_relaxation_from_the_neutral's_structure_in_ωB97M-V_eV": -0.42, "the_orbital_that_is_emptied_in_ωB97M-V": {"percent_on": {"Ta 5d": 70, "Cl 3p": 19, "beyond the free atoms' filled and partly filled shells": 6}, "rms_radius_Å": 1.6, "without_that_electron_it_is_a": "singlet"}}, "attachment": {"vertical_electron_affinity": {"eV": {"ωB97M-V": 0.75, "PBE0-D3(BJ)": 0.71, "r²SCAN-D4": 0.63, "B2GP-PLYP-D3(BJ)": 0.6, "CCSD(T)": 0.65}, "agreement": "They agree on its sign, and span 0.15 eV (20% of ωB97M-V's).", "of_which_eV": {"spin–orbit": 0.04}}, "adiabatic_electron_affinity": {"eV": {"ωB97M-V": 1.44, "PBE0-D3(BJ)": 1.21, "r²SCAN-D4": 1.28, "B2GP-PLYP-D3(BJ)": 1.32, "CCSD(T)": 1.49}, "agreement": "They agree on its sign, and span 0.28 eV (19% of ωB97M-V's).", "of_which_eV": {"zero-point": 0.0, "spin–orbit": 0.05}}, "anion's_vertical_detachment_energy": {"eV": {"ωB97M-V": 2.33, "PBE0-D3(BJ)": 2.11, "r²SCAN-D4": 2.06, "B2GP-PLYP-D3(BJ)": 2.14, "CCSD(T)": 2.24}, "agreement": "They agree on its sign, and span 0.27 eV (12% of ωB97M-V's).", "of_which_eV": {"spin–orbit": 0.09}}, "the_ion's_relaxation_from_the_neutral's_structure_in_ωB97M-V_eV": -0.68, "the_extra_electron's_orbital_in_the_relaxed_anion_in_ωB97M-V": {"percent_on": {"Ta 5d": 72, "Ta 6s": 24}, "rms_radius_Å": 1.6, "note": "One of the two states is a broken-symmetry singlet, which can make this orbital too local.", "without_that_electron_it_is_a": "doublet"}}, "breaking": {"a_threshold_is": "The least energy that an electron has to bring, for two parts at rest in their lowest forms. An ion can appear later than that, since no barrier or rate of breaking is calculated, and attachment happens only at the molecule's resonances, which aren't calculated either. A negative threshold means that the step gives out energy. To break a bond into neutrals or an ion pair, an electron usually has to excite the molecule first, which can take several eV more than the energy given. Only the breaks that are listed were calculated, and another, such as one within a ligand or the loss of H2 or HX, may need less.", "breaks": [{"parts": [{"species": "TaCl2(NH2)", "name": "amidodichlorotantalum", "spins": {"TaCl2(NH2)": "singlet", "TaCl2(NH2)⁺": "doublet", "TaCl2(NH2)⁻": "doublet"}, "in_ωB97M-V_eV": {"adiabatic ionisation energy": 7.01, "adiabatic electron affinity": 0.83}}, {"species": "Cl", "name": "chlorine atom", "spins": {"Cl": "doublet", "Cl⁺": "triplet", "Cl⁻": "singlet"}, "in_ωB97M-V_eV": {"adiabatic ionisation energy": 12.99, "adiabatic electron affinity": 3.59}}], "thresholds": [{"bond dissociation energy at 0 K": "TaCl3(NH2) → TaCl2(NH2) + Cl", "eV": {"ωB97M-V": 4.41, "PBE0-D3(BJ)": 4.51, "r²SCAN-D4": 4.51, "B2GP-PLYP-D3(BJ)": 4.49, "CCSD(T)": 4.4}, "agreement": "They agree on its sign, and span 0.11 eV (2% of ωB97M-V's).", "of_which_eV": {"zero-point": -0.05, "spin–orbit": -0.17}}, {"dissociative ionisation": "e⁻ + TaCl3(NH2) → TaCl2(NH2)⁺ + Cl + 2 e⁻", "eV": {"ωB97M-V": 11.41, "PBE0-D3(BJ)": 11.37, "r²SCAN-D4": 11.34, "B2GP-PLYP-D3(BJ)": 11.34, "CCSD(T)": 11.31}, "agreement": "They agree on its sign, and span 0.10 eV (1% of ωB97M-V's).", "of_which_eV": {"zero-point": -0.02, "spin–orbit": -0.03}, "dissociation_energy_of_TaCl3(NH2)⁺_into_these_in_ωB97M-V_eV": 4.61}, {"dissociative ionisation": "e⁻ + TaCl3(NH2) → TaCl2(NH2) + Cl⁺ + 2 e⁻", "eV": {"ωB97M-V": 17.39, "PBE0-D3(BJ)": 17.48, "r²SCAN-D4": 17.53, "B2GP-PLYP-D3(BJ)": 17.38, "CCSD(T)": 17.3}, "agreement": "They agree on its sign, and span 0.23 eV (1% of ωB97M-V's).", "of_which_eV": {"zero-point": -0.05, "spin–orbit": -0.14}, "dissociation_energy_of_TaCl3(NH2)⁺_into_these_in_ωB97M-V_eV": 10.59}, {"dissociative attachment": "e⁻ + TaCl3(NH2) → TaCl2(NH2)⁻ + Cl", "eV": {"ωB97M-V": 3.58, "PBE0-D3(BJ)": 3.7, "r²SCAN-D4": 3.78, "B2GP-PLYP-D3(BJ)": 3.58, "CCSD(T)": 3.38}, "agreement": "They agree on its sign, and span 0.40 eV (11% of ωB97M-V's).", "of_which_eV": {"zero-point": -0.07, "spin–orbit": -0.07}, "dissociation_energy_of_TaCl3(NH2)⁻_into_these_in_ωB97M-V_eV": 5.02}, {"dissociative attachment": "e⁻ + TaCl3(NH2) → TaCl2(NH2) + Cl⁻", "eV": {"ωB97M-V": 0.82, "PBE0-D3(BJ)": 0.99, "r²SCAN-D4": 0.94, "B2GP-PLYP-D3(BJ)": 0.98, "CCSD(T)": 0.88}, "agreement": "They agree on its sign, and span 0.17 eV (21% of ωB97M-V's).", "of_which_eV": {"zero-point": -0.05, "spin–orbit": -0.13}, "dissociation_energy_of_TaCl3(NH2)⁻_into_these_in_ωB97M-V_eV": 2.26}, {"ion pair": "e⁻ + TaCl3(NH2) → TaCl2(NH2)⁺ + Cl⁻ + e⁻", "eV": {"ωB97M-V": 7.83, "PBE0-D3(BJ)": 7.85, "r²SCAN-D4": 7.77, "B2GP-PLYP-D3(BJ)": 7.83, "CCSD(T)": 7.79}, "agreement": "They agree on its sign, and span 0.08 eV (1% of ωB97M-V's).", "of_which_eV": {"zero-point": -0.02, "spin–orbit": 0.01}}]}, {"parts": [{"species": "TaCl3", "name": "tantalum trichloride", "spins": {"TaCl3": "singlet", "TaCl3⁺": "doublet", "TaCl3⁻": "quartet"}, "in_ωB97M-V_eV": {"adiabatic ionisation energy": 7.69, "adiabatic electron affinity": 1.27}}, {"species": "NH2", "name": "amino radical", "spins": {"NH2": "doublet", "NH2⁺": "triplet", "NH2⁻": "singlet"}, "in_ωB97M-V_eV": {"adiabatic ionisation energy": 11.11, "adiabatic electron affinity": 0.67}}], "thresholds": [{"bond dissociation energy at 0 K": "TaCl3(NH2) → TaCl3 + NH2", "eV": {"ωB97M-V": 4.01, "PBE0-D3(BJ)": 4.08, "r²SCAN-D4": 3.98, "B2GP-PLYP-D3(BJ)": 4.1, "CCSD(T)": 4.0}, "agreement": "They agree on its sign, and span 0.12 eV (3% of ωB97M-V's).", "of_which_eV": {"zero-point": -0.17, "spin–orbit": -0.12}}, {"dissociative ionisation": "e⁻ + TaCl3(NH2) → TaCl3⁺ + NH2 + 2 e⁻", "eV": {"ωB97M-V": 11.7, "PBE0-D3(BJ)": 11.6, "r²SCAN-D4": 11.46, "B2GP-PLYP-D3(BJ)": 11.61, "CCSD(T)": 11.6}, "agreement": "They agree on its sign, and span 0.24 eV (2% of ωB97M-V's).", "of_which_eV": {"zero-point": -0.15, "spin–orbit": 0.03}, "dissociation_energy_of_TaCl3(NH2)⁺_into_these_in_ωB97M-V_eV": 4.9}, {"dissociative ionisation": "e⁻ + TaCl3(NH2) → TaCl3 + NH2⁺ + 2 e⁻", "eV": {"ωB97M-V": 15.12, "PBE0-D3(BJ)": 15.18, "r²SCAN-D4": 15.06, "B2GP-PLYP-D3(BJ)": 15.19, "CCSD(T)": 15.13}, "agreement": "They agree on its sign, and span 0.13 eV (1% of ωB97M-V's).", "of_which_eV": {"zero-point": -0.23, "spin–orbit": -0.12}, "dissociation_energy_of_TaCl3(NH2)⁺_into_these_in_ωB97M-V_eV": 8.32}, {"dissociative attachment": "e⁻ + TaCl3(NH2) → TaCl3⁻ + NH2", "eV": {"ωB97M-V": 2.74, "PBE0-D3(BJ)": 2.67, "r²SCAN-D4": 2.7, "B2GP-PLYP-D3(BJ)": 2.87, "CCSD(T)": 2.7}, "agreement": "They agree on its sign, and span 0.20 eV (7% of ωB97M-V's).", "of_which_eV": {"zero-point": -0.18, "spin–orbit": 0.04}, "dissociation_energy_of_TaCl3(NH2)⁻_into_these_in_ωB97M-V_eV": 4.18}, {"dissociative attachment": "e⁻ + TaCl3(NH2) → TaCl3 + NH2⁻", "eV": {"ωB97M-V": 3.34, "PBE0-D3(BJ)": 3.54, "r²SCAN-D4": 3.45, "B2GP-PLYP-D3(BJ)": 3.46, "CCSD(T)": 3.28}, "agreement": "They agree on its sign, and span 0.26 eV (8% of ωB97M-V's).", "of_which_eV": {"zero-point": -0.18, "spin–orbit": -0.12}, "dissociation_energy_of_TaCl3(NH2)⁻_into_these_in_ωB97M-V_eV": 4.78}, {"ion pair": "e⁻ + TaCl3(NH2) → TaCl3⁺ + NH2⁻ + e⁻", "eV": {"ωB97M-V": 11.03, "PBE0-D3(BJ)": 11.06, "r²SCAN-D4": 10.93, "B2GP-PLYP-D3(BJ)": 10.96, "CCSD(T)": 10.87}, "agreement": "They agree on its sign, and span 0.19 eV (2% of ωB97M-V's).", "of_which_eV": {"zero-point": -0.16, "spin–orbit": 0.03}}]}], "notes": ["In ωB97M-V the lowest dissociative ionisation here is e⁻ + TaCl3(NH2) → TaCl2(NH2)⁺ + Cl + 2 e⁻, at 11.41 eV. It's the lowest in the other methods too.", "In ωB97M-V the lowest dissociative attachment here is e⁻ + TaCl3(NH2) → TaCl2(NH2) + Cl⁻, at 0.82 eV. It's the lowest in the other methods too."]}, "structures": [{"species": "TaCl3(NH2)", "spin": "doublet", "⟨S²⟩_in_ωB97M-V": 0.75, "in_ωB97X-D3(BJ)": {"parts": [{"part": "Ta", "count": 1, "Hirshfeld_charge_e": 0.58, "Hirshfeld_spin": 0.79}, {"part": "Cl", "count": 3, "distances_Å": {"Ta–Cl": 2.299}, "Hirshfeld_charge_e": -0.18, "Hirshfeld_spin": 0.05}, {"part": "NH2", "count": 1, "distances_Å": {"Ta–N": 1.944}, "Hirshfeld_charge_e": -0.06, "Hirshfeld_spin": 0.05}], "angles_degrees": {"Cl–Ta–Cl": [107, 120], "Cl–Ta–N": [104, 114]}, "zero_point_energy_eV": 0.778, "harmonic_wavenumbers_cm⁻¹": "65 91 98 119 121 190 390 403 404 575 634 712 1577 3538 3632", "atoms_Å": "Ta 0.000 0.000 0.000; Cl -1.178 1.707 -0.992; Cl -1.439 -1.086 1.414; Cl 1.910 0.458 1.195; N 0.621 -1.082 -1.490; H 1.264 -0.760 -2.206; H 0.353 -2.040 -1.670"}}, {"species": "TaCl3(NH2)⁺", "spin": "singlet", "spins_relaxed": ["singlet", "triplet"], "starts_relaxed": {"by the learned potential": 28, "by DFT": 9}, "in_ωB97X-D3(BJ)": {"parts": [{"part": "Ta", "count": 1, "Hirshfeld_charge_e": 0.81}, {"part": "Cl", "count": 2, "distances_Å": {"Ta–Cl": 2.212}, "Hirshfeld_charge_e": 0.04}, {"part": "Cl", "count": 1, "distances_Å": {"Ta–Cl": 2.223}, "Hirshfeld_charge_e": 0.01}, {"part": "NH2", "count": 1, "distances_Å": {"Ta–N": 1.901}, "Hirshfeld_charge_e": 0.1}], "angles_degrees": {"Cl–Ta–Cl": [109, 110, 114], "Cl–Ta–N": [108]}, "zero_point_energy_eV": 0.795, "harmonic_wavenumbers_cm⁻¹": "51 114 122 157 176 181 458 469 470 582 619 775 1538 3510 3596", "atoms_Å": "Ta 0.000 0.000 0.000; Cl -0.908 1.883 -0.724; Cl -1.298 -1.161 1.370; Cl 1.921 0.425 1.035; N 0.364 -1.087 -1.516; H 0.445 -0.744 -2.471; H 0.526 -2.091 -1.484"}}, {"species": "TaCl3(NH2)⁻", "spin": "singlet", "⟨S²⟩_in_ωB97M-V": 0.31, "spins_relaxed": ["singlet", "triplet"], "electronic_energies_of_other_low_spins_over_this_one_eV": {"triplet": {"ωB97M-V": 0.16, "PBE0-D3(BJ)": 0.05, "r²SCAN-D4": 0.15, "B2GP-PLYP-D3(BJ)": 0.18}}, "starts_relaxed": {"by the learned potential": 48, "by DFT": 17}, "in_ωB97X-D3(BJ)": {"parts": [{"part": "Ta", "count": 1, "Hirshfeld_charge_e": 0.16, "Hirshfeld_spin": 0.0}, {"part": "Cl", "count": 2, "distances_Å": {"Ta–Cl": 2.374}, "Hirshfeld_charge_e": -0.31, "Hirshfeld_spin": 0.0}, {"part": "Cl", "count": 1, "distances_Å": {"Ta–Cl": 2.394}, "Hirshfeld_charge_e": -0.33, "Hirshfeld_spin": 0.0}, {"part": "NH2", "count": 1, "distances_Å": {"Ta–N": 2.005}, "Hirshfeld_charge_e": -0.21, "Hirshfeld_spin": 0.0}], "angles_degrees": {"Cl–Ta–Cl": [93, 174], "Cl–Ta–N": [87, 179]}, "zero_point_energy_eV": 0.774, "harmonic_wavenumbers_cm⁻¹": "50 94 111 123 213 297 322 325 433 481 576 627 1539 3596 3696", "atoms_Å": "Ta 0.000 0.000 0.000; Cl 0.535 1.779 -1.478; Cl -0.598 -1.904 1.286; Cl 0.528 1.299 1.940; N -0.424 -1.091 -1.628; H -0.342 -0.755 -2.575; H -0.741 -2.049 -1.605"}}], "notes_on_the_results": {"doubts": ["In ωB97M-V, TaCl3(NH2)⁻ is a mixture of spins (⟨S²⟩ is 0.31, against 0.00 for a pure singlet), and no energy is corrected for that.", "The methods disagree on the spin of TaCl2(NH2): the triplet is lower in PBE0-D3(BJ), by up to 0.06 eV. The relaxed TaCl2(NH2) is taken as the singlet in every method.", "In ωB97M-V, TaCl2(NH2) is a mixture of spins (⟨S²⟩ is 0.53, against 0.00 for a pure singlet), and no energy is corrected for that.", "The methods disagree on the spin of TaCl2(NH2)⁻: the quartet is lower in PBE0-D3(BJ) and r²SCAN-D4, by up to 0.06 eV. The relaxed TaCl2(NH2)⁻ is taken as the doublet in every method.", "The methods disagree on the spin of TaCl3: the triplet is lower in PBE0-D3(BJ), by up to 0.03 eV. The relaxed TaCl3 is taken as the singlet in every method.", "In ωB97M-V, TaCl3 is a mixture of spins (⟨S²⟩ is 0.43, against 0.00 for a pure singlet), and no energy is corrected for that.", "The doublet of TaCl3⁻ lies too close to its quartet to be sure of its spin."]}, "run_times": ["ωB97X-D3(BJ) relaxations of a neutral species, with its vibrations, and its single points in four functionals and with spin–orbit coupling, and its ions at that structure, its Hartree–Fock orbitals and its dipole in small fields, in PySCF (7 atoms): 1,250 s on 8 vCPUs (AMD EPYC).", "CCSD(T) in a quadruple-zeta basis, in PySCF, 18 runs (4 to 7 atoms): 269 to 3,914 s each on 16 vCPUs (AMD EPYC, Intel Xeon).", "search over the ions' shapes, conformers and spins, with the learned potential OrbMol-v2, 4 runs (3 to 7 atoms): 16 to 35 s each on 4 vCPUs (AMD EPYC).", "ωB97X-D3(BJ) relaxations of a cation, with its vibrations, and its single points in four functionals and with spin–orbit coupling, in PySCF (7 atoms): 591 s on 8 vCPUs (AMD EPYC).", "ωB97X-D3(BJ) relaxations of an anion, with its vibrations, and its single points in four functionals and with spin–orbit coupling, in PySCF (7 atoms): 1,516 s on 8 vCPUs (AMD EPYC).", "search over shapes, conformers and spins, with the learned potential OrbMol-v2 (6 atoms): 15 s on 4 vCPUs (Intel Xeon).", "ωB97X-D3(BJ) relaxations of a neutral species, with its vibrations, and its single points in four functionals and with spin–orbit coupling, and its ions at that structure, its Hartree–Fock orbitals and its dipole in small fields, in PySCF, 4 runs (1 to 6 atoms): 20 to 1,922 s each on 4 vCPUs (AMD EPYC).", "ωB97X-D3(BJ) relaxations of a cation, with its vibrations, and its single points in four functionals and with spin–orbit coupling, in PySCF, 4 runs (1 to 6 atoms): 14 to 826 s each on 4 vCPUs (AMD EPYC, Intel Xeon).", "ωB97X-D3(BJ) relaxations of an anion, with its vibrations, and its single points in four functionals and with spin–orbit coupling, in PySCF, 4 runs (1 to 6 atoms): 13 to 2,117 s each on 4 vCPUs (AMD EPYC, Intel Xeon).", "CCSD(T) in a quadruple-zeta basis, in PySCF, 6 runs (1 to 3 atoms): 6 to 10 s each on 4 vCPUs (AMD EPYC).", "a repeat of two charges' ωB97M-V single points, for the orbital between them, in PySCF (7 atoms): 135 s on 8 vCPUs (Intel Xeon)."]}